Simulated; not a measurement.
{"formula": "RbNpCl5", "space_group": "C2/c", "property": "electric field gradients and quadrupole couplings", "method": {"name": "r²SCAN+U (U = 1 eV on Np)", "program": "dft", "known_error": "In our tests on 74 crystals, none a known magnet or with a U, 83 quadrupole couplings lay typically 10% from the measured ones, but small ones can be far off, and in four salts with nearly degenerate d orbitals Fe's Mössbauer splittings were mostly 1.6 to 3 times too large."}, "notes": ["The gradients are for atoms at rest. Vzz is the tensor's principal value of largest size. A coupling is the size of eQVzz/h, for the isotope's tabulated quadrupole moment Q (Stone, IAEA, INDC(NDS)-0833, 2021). A site's number counts its element's sites in the structure's order.", "Spin–orbit coupling is left out, which can move the gradients at and beside Np. In our tests it moved some heavy elements' by next to nothing, and Bi's in Bi₂Se₃ by over half.", "The gradients are those of the magnetic state, whose order, uneven filling of the orbitals or slight distortion can give a site a gradient or an asymmetry that the structure's symmetry forbids. Where it makes a site's atoms differ, the largest is given. An NQR line leaves out the hyperfine field of that order, which would split it.", "The remaining notes are on the crystal's structure and ground state.", "The ground state's moments on neptunium are the spins alone, without the orbital moments that spin–orbit coupling brings. The real moments on neptunium, and their order, may be quite different, or they may vanish.", "With spin–orbit coupling a gap in r²SCAN+U is usually too narrow, so it needn't be nearer the real one than the gap without.", "r²SCAN+U can choose the wrong magnetic order, or give one to a crystal that really has none."], "caution": "Some of these results are doubtful; see the notes after them.", "structure": {"cell": {"a": 12.164, "b": 8.384, "c": 10.741, "beta": 113.67}, "sites": [["Rb", "4e", 0, 0.4717, 0.25], ["Np", "4a", 0, 0, 0], ["Cl", "4e", 0, 0.061, 0.25], ["Cl", "8f", 0.0885, 0.2834, 1.013], ["Cl", "8f", 0.2093, 0.1207, 0.616]], "relaxed_in": "r²SCAN+U (U = 1 eV on Np)", "starting_structure": "a calculated one from the Alexandria database"}, "values": {"sites": {"Rb": {"Vzz_1e21_V_per_m2": -0.94, "asymmetry": 0.85, "isotope": "87Rb", "quadrupole_coupling_size_MHz": 3.03, "highest_NQR_line_MHz": 1.69}, "Np": {"Vzz_1e21_V_per_m2": null}, "Cl1": {"Vzz_1e21_V_per_m2": 9.06, "asymmetry": 0.34, "Vzz_axis": "along c (towards a neighbouring Np)", "isotope": "35Cl", "quadrupole_coupling_size_MHz": 17.9, "highest_NQR_line_MHz": 9.11}, "Cl2": {"Vzz_1e21_V_per_m2": 5.05, "asymmetry": 0.55, "Vzz_axis": "towards a neighbouring Np", "isotope": "35Cl", "quadrupole_coupling_size_MHz": 9.98, "highest_NQR_line_MHz": 5.24}, "Cl3": {"Vzz_1e21_V_per_m2": 5.52, "asymmetry": 0.08, "Vzz_axis": "towards a neighbouring Np", "isotope": "35Cl", "quadrupole_coupling_size_MHz": 10.9, "highest_NQR_line_MHz": 5.46}}}, "ground_state": {"method": "r²SCAN+U", "program": "dft", "energy_above_hull_meV_per_atom": 26, "magnetic_order": "antiferromagnetic"}, "notes_on_the_results": {"notes": ["In 10²¹ V/m², Vzz comes out as +35.4 (asymmetry 0.26) at Np. That isn't given as a value, since the f shell may be partly filled, and this calculation can't be relied on for which of its orbitals are filled.", "By Löwdin's projections, Cl1's p orbital along the axis of Vzz holds 1.68 electrons, and the two across it 1.86 each on average; Cl2's p orbital along the axis of Vzz holds 1.73 electrons, and the two across it 1.86 each on average; Cl3's p orbital along the axis of Vzz holds 1.71 electrons, and the two across it 1.84 each on average. These counts move charge from anions to cations, so they compare only between sites with like neighbours, and to about 0.03 electron. In our tests an imbalance of under 0.2 electron followed the gradient poorly.", "Where the asymmetry is near 1, Vzz's sign and axis say little.", "The remaining notes are on the crystal's structure and ground state.", "The electrons with a U may settle in several states, and this is the lowest that a search found in this cell."]}, "run_times": {"this_property": ["r²SCAN+U single point with electric field gradients (14 atoms, 75 k-points, spin-polarised): 28 s on 16 vCPUs (AMD EPYC).", "r²SCAN+U single point (14 atoms, 75 k-points, spin-polarised): 82 s on 16 vCPUs (Intel Xeon).", "Together these used 29 vCPU-minutes."]}}